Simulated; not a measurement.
{"formula": "Ba2MgMoO6", "space_group": "Fm-3m", "property": "band gap", "method": {"name": "HSE06, without phonons or spin–orbit coupling, but for the values that name the coupling", "program": "dft", "known_error": "In our tests on 25 oxides of early transition metals to which it gave 2 to 4 eV, HSE06 missed the measured gap, mostly an edge of absorption, by 0.4 eV on average, and was usually too wide."}, "values": {"band_gap_eV": 3.46, "gap_type": "indirect", "valence_top_at": "Γ", "conduction_bottom_at": "X", "least_direct_gap_eV": 3.51, "least_direct_gap_at": "X", "band_gap_with_spin_orbit_eV": 3.45}, "measured": ["Measured: band gap 2.7 eV (powder, diffuse reflectance)."], "structure": {"cell": {"a": 8.098}, "sites": [["Ba", "8c", 0.25, 0.25, 0.25], ["Mg", "4a", 0, 0, 0], ["Mo", "4b", 0.5, 0.5, 0.5], ["O", "24e", 0.2618, 0, 0]], "relaxed_in": "r²SCAN", "starting_structure": "a calculated one from the Materials Cloud three-dimensional crystals database, as copied in the data set Massive Atomic Diversity"}, "ground_state": {"method": "r²SCAN", "program": "dft", "energy_above_hull_meV_per_atom": 0, "band_gap_eV": 2.5, "magnetic_order": "none"}, "notes_on_the_results": {"notes": ["The gap with spin–orbit coupling is HSE06's, less the 0.01 eV that the coupling takes from the gap in r²SCAN on this structure."]}, "run_times": {"this_property": ["HSE06 single point (10 atoms, 4×4×4 k-mesh): 7 s on 16 vCPUs (AMD EPYC).", "r²SCAN+SOC single point with band energies (10 atoms, 4×4×4 k-mesh, with a search for the band edges): 14 s on 16 vCPUs (AMD EPYC).", "Together these used 5.6 vCPU-minutes.", "Of these, the runs added for a study of the band edges with spin–orbit coupling used 3.7 vCPU-minutes."]}}